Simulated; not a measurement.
{"formula": "Na2LiPbBr5", "space_group": "Cmc2_1", "property": "electric field gradients and quadrupole couplings", "method": {"name": "r²SCAN+rVV10", "program": "dft", "known_error": "In our tests on 74 crystals, 83 quadrupole couplings of various elements lay typically 10% from the measured ones, and within 25% four times in five, though small ones can be far off."}, "notes": ["The gradients are for atoms at rest. Vzz is the tensor's principal value of largest size. A coupling is the size of eQVzz/h, for the isotope's tabulated quadrupole moment Q (Stone, IAEA, INDC(NDS)-0833, 2021). A site's number counts its element's sites in the structure's order.", "Spin–orbit coupling is left out, which can move the gradients at and beside Pb. In our tests it moved some heavy elements' by next to nothing, and Bi's in Bi₂Se₃ by over half.", "We haven't compared a gradient at Pb with measurement, so the known error doesn't cover it.", "The remaining notes are on the crystal's structure and ground state.", "Without spin–orbit coupling, the gap in r²SCAN+rVV10 of a halide of Tl or Pb is typically about 10% too narrow.", "With spin–orbit coupling a gap in r²SCAN+rVV10 is usually too narrow, so it needn't be nearer the real one than the gap without."], "values": {"sites": {"Na1": {"Vzz_1e21_V_per_m2": 0.66, "asymmetry": 0.01, "isotope": "23Na", "quadrupole_coupling_size_MHz": 1.67, "highest_NQR_line_MHz": 0.835}, "Na2": {"Vzz_1e21_V_per_m2": -0.34, "asymmetry": 0.57, "isotope": "23Na", "quadrupole_coupling_size_MHz": 0.856, "highest_NQR_line_MHz": 0.451}, "Li": {"Vzz_1e21_V_per_m2": 0.053, "asymmetry": 0.68, "isotope": "7Li", "quadrupole_coupling_size_MHz": 0.051, "highest_NQR_line_MHz": 0.027}, "Pb": {"Vzz_1e21_V_per_m2": 3.49, "asymmetry": 0.04}, "Br1": {"Vzz_1e21_V_per_m2": 9.1, "asymmetry": 0.52, "Vzz_axis": "along b", "isotope": "79Br", "quadrupole_coupling_size_MHz": 67.9, "highest_NQR_line_MHz": 35.4}, "Br2": {"Vzz_1e21_V_per_m2": -7.8, "asymmetry": 0.62, "Vzz_axis": "towards a neighbouring Li", "isotope": "79Br", "quadrupole_coupling_size_MHz": 58.2, "highest_NQR_line_MHz": 30.9}, "Br3": {"Vzz_1e21_V_per_m2": -14.5, "asymmetry": 0.25, "Vzz_axis": "at 82° to its shortest bond (to Pb)", "isotope": "79Br", "quadrupole_coupling_size_MHz": 108, "highest_NQR_line_MHz": 54.8}, "Br4": {"Vzz_1e21_V_per_m2": 4.86, "asymmetry": 0.06, "Vzz_axis": "towards a neighbouring Pb", "isotope": "79Br", "quadrupole_coupling_size_MHz": 36.3, "highest_NQR_line_MHz": 18.2}, "Br5": {"Vzz_1e21_V_per_m2": -3.86, "asymmetry": 0.1, "Vzz_axis": "towards a neighbouring Li", "isotope": "79Br", "quadrupole_coupling_size_MHz": 28.8, "highest_NQR_line_MHz": 14.4}}}, "structure": {"cell": {"a": 4.174, "b": 19.068, "c": 13.166}, "sites": [["Na", "4a", 0, 0.0713, 0], ["Na", "4a", 0, 0.1087, 0.3201], ["Li", "4a", 0, 0.4338, 0.225], ["Pb", "4a", 0, 0.2122, 0.6084], ["Br", "4a", 0, 0.0537, 0.6245], ["Br", "4a", 0, 0.3038, 0.27], ["Br", "4a", 0, 0.3037, 0.9443], ["Br", "4a", 0, 0.3705, 0.6404], ["Br", "4a", 0, 0.4996, 0.3823]], "relaxed_in": "r²SCAN+rVV10", "starting_structure": "a calculated one from the Alexandria database"}, "ground_state": {"method": "r²SCAN+rVV10", "program": "dft", "energy_above_hull_meV_per_atom": 60, "magnetic_order": "none"}, "notes_on_the_results": {"notes": ["By Löwdin's projections, Br1's p orbital along the axis of Vzz holds 1.80 electrons, and the two across it 1.92 each on average; Br2's p orbital along the axis of Vzz holds 1.91 electrons, and the two across it 1.79 each on average; Br3's p orbital along the axis of Vzz holds 1.93 electrons, and the two across it 1.79 each on average. These counts move charge from anions to cations, so they compare only between sites with like neighbours, and to about 0.03 electron. In our tests an imbalance of under 0.2 electron followed the gradient poorly."]}, "run_times": {"this_property": ["r²SCAN+rVV10 single point with electric field gradients (18 atoms, 80 k-points): 9 s on 16 vCPUs (AMD EPYC).", "r²SCAN+rVV10 single point (18 atoms, 80 k-points): 12 s on 16 vCPUs (AMD EPYC).", "Together these used 5.6 vCPU-minutes."]}}